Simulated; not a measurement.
{"formula": "MgAu2Al", "space_group": "P4/mmm", "property": "Mössbauer parameters", "of": {"nucleus": "197Au"}, "method": {"name": "r²SCAN", "program": "dft", "known_error": "Those of linear gold(I) were 11 to 38% too small, and those of square-planar gold(III) up to 1.9 mm/s off, most of all where the measured one is near zero."}, "notes": ["Spin–orbit coupling is left out, which can move the gradients at and beside Au. In our tests it moved some heavy elements' by next to nothing, and Bi's in Bi₂Se₃ by over half.", "The line was fitted to shifts from −1.47 to +2.45 mm/s, so one outside that range may be further off."], "caution": "The crystal's structure or ground state is in some doubt; see the notes after the results.", "structure": {"cell": {"a": 3.185, "c": 6.625}, "sites": [["Mg", "1a", 0, 0, 0], ["Au", "2h", 0.5, 0.5, 0.27], ["Al", "1b", 0, 0, 0.5]], "relaxed_in": "r²SCAN", "starting_structure": "a calculated one from the Alexandria database"}, "values": {"sites": {"Au": {"isomer_shift_mm_per_s": null, "quadrupole_splitting_mm_per_s": -0.1, "Vzz_1e21_V_per_m2": -0.98, "asymmetry": 0, "Vzz_axis": "along c"}}}, "ground_state": {"method": "r²SCAN", "program": "dft", "energy_above_hull_meV_per_atom": 62, "magnetic_order": "none"}, "notes_on_the_results": {"notes": ["The parameters are for atoms at rest. Velocities are for the γ ray of 77.3 keV. The splitting has the sign of eQVzz, for the ground level's tabulated quadrupole moment Q of +547 mb (Stone, IAEA, INDC(NDS)-0833, 2021).", "At Au the isomer shift comes out as +3.81 mm/s.", "At Au, a coarser mesh of k-points changes the quadrupole splitting by 0.01 mm/s.", "By Löwdin's projections in the DFT code, Au's d orbitals hold 9.70 electrons, and dxy + dx²−y² − (dxz + dyz)/2 − dz² is −0.02, with z along the axis of Vzz. These counts move charge from anions to cations, so they compare only between sites with like neighbours, and to about 0.03 electron. A positive imbalance makes Vzz more positive, but uneven p orbitals, which aren't counted, often outweigh it.", "The isomer shift is against a source in Pt, from the density at the nucleus by a straight line that is fitted to the measured shifts of 12 sites. It misses those by nearly a fifth of their range, so the shift isn't given as a value.", "The remaining notes are on the crystal's structure and ground state.", "The crystal's relaxation began in space group Pmmm with 4 atoms in the primitive cell, and ended within 0.03 Å of the higher symmetry of space group P4/mmm.", "The crystal lies 62 meV per atom above another structure of this formula, one built by analogy with a form of MgAu₂Ga, in space group P6_3/mmc."]}, "run_times": {"this_property": ["r²SCAN single point with electric field gradients (4 atoms, 14,872 k-points): 2.1 min on 4 vCPUs (Intel Xeon).", "r²SCAN single point with electric field gradients on a coarser k-mesh as a check (4 atoms, 5,776 k-points): 20 s on 4 vCPUs (Intel Xeon).", "r²SCAN single point (4 atoms, 3,150 k-points): 19 s on 4 vCPUs (Intel Xeon).", "Together these used 11 vCPU-minutes."]}}